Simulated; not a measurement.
{"formula": "K2CeI4Cl2", "space_group": "C2/m", "property": "electric field gradients and quadrupole couplings", "method": {"name": "r²SCAN+rVV10", "program": "dft", "known_error": "In our tests on 74 crystals, 83 quadrupole couplings of various elements lay typically 10% from the measured ones, and within 25% four times in five, though small ones can be far off."}, "notes": ["The gradients are for atoms at rest. Vzz is the tensor's principal value of largest size. A coupling is the size of eQVzz/h, for the isotope's tabulated quadrupole moment Q (Stone, IAEA, INDC(NDS)-0833, 2021).", "Spin–orbit coupling is left out, which can move the gradients at and beside Ce and I. In our tests it moved some heavy elements' by next to nothing, and Bi's in Bi₂Se₃ by over half."], "caution": "Some of these results are doubtful; see the notes after them.", "values": {"sites": {"K": {"Vzz_1e21_V_per_m2": -1.15, "asymmetry": 0.02, "isotope": "39K", "quadrupole_coupling_size_MHz": 1.68, "highest_NQR_line_MHz": 0.84}, "Ce": {"Vzz_1e21_V_per_m2": -11.4, "asymmetry": 0.09}, "I": {"Vzz_1e21_V_per_m2": 8.18, "asymmetry": 0.97, "isotope": "127I", "quadrupole_coupling_size_MHz": 136, "highest_NQR_line_MHz": 36.2}, "Cl": {"Vzz_1e21_V_per_m2": 1.83, "asymmetry": 0.15, "Vzz_axis": "towards a neighbouring Ce", "isotope": "35Cl", "quadrupole_coupling_size_MHz": 3.62, "highest_NQR_line_MHz": 1.82}}}, "structure": {"cell": {"a": 13.133, "b": 8.216, "c": 8.153, "beta": 128.32}, "sites": [["K", "4i", 0.2502, 0, 0.7841], ["Ce", "2a", 0, 0, 0], ["I", "8j", 0.0442, 0.258, 0.301], ["Cl", "4i", 0.2448, 0, 0.1652]], "relaxed_in": "r²SCAN+rVV10", "starting_structure": "a calculated one from the Alexandria database"}, "ground_state": {"method": "r²SCAN+rVV10", "program": "dft", "energy_above_hull_meV_per_atom": 77, "magnetic_order": "none"}, "notes_on_the_results": {"notes": ["By Löwdin's projections, Cl's p orbital along the axis of Vzz holds 1.75 electrons, and the two across it 1.85 each on average. These counts move charge from anions to cations, so they compare only between sites with like neighbours, and to about 0.03 electron. In our tests an imbalance of under 0.2 electron followed the gradient poorly.", "Where the asymmetry is near 1, Vzz's sign and axis say little.", "The remaining notes are on the crystal's structure and ground state.", "The crystal's relaxation moved far from the starting structure.", "At its size, the gap in r²SCAN+rVV10 is typically 20 to 40% too narrow, by our tests, and can be under half the real one."]}, "run_times": {"this_property": ["r²SCAN+rVV10 single point with electric field gradients (9 atoms, 5×5×5 k-mesh): 27 s on 16 vCPUs (Intel Xeon).", "r²SCAN+rVV10 single point (9 atoms, 5×5×5 k-mesh): 28 s on 16 vCPUs (Intel Xeon).", "Together these used 15 vCPU-minutes."]}}